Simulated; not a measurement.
{"formula": "Cs2I4O11", "space_group": "P2_1/c", "property": "doping limits", "method": {"name": "r²SCAN supercells of the charged native defects, at one k-point, corrected for their size, and set against HSE06's band edges", "program": "VASP 6.6.1, with our DFT code for the band edges and the permittivity, and pydefect 0.10.1 for the correction", "known_error": "Where two crystals' limits differed by 0.75 eV or more, the one with the lower value had reached the higher measured carrier density in 26 of 26 p-type pairs, mostly against three oxides, and 36 of 47 n-type ones, and in wide gaps the limits can be too hopeful by 0.7 eV or more."}, "notes": ["A limit is the Fermi level at which the first of these native defects costs nothing, and says nothing of whether a dopant dissolves or is shallow. The growth may be as rich in I as the element is at 0 K, and isn't limited by the hot gas.", "The remaining notes are on the crystal's structure and ground state.", "The gap in r²SCAN is typically 20 to 30% too narrow, by our tests."], "caution": "Some of these results are doubtful; see the notes after them.", "values": {"host_band_gap_eV": 4.33, "p_type_limit_above_valence_band_eV": 1.25, "n_type_limit_below_conduction_band_eV": 1.69, "growth_for_these_limits": "the one that needs the least gas"}, "structure": {"cell": {"a": 12.818, "b": 7.474, "c": 16.241, "beta": 121.85}, "sites": [["Cs", "4e", 0.1247, 0.2459, 0.0606], ["Cs", "4e", 0.37, 0.2474, 0.4288], ["I", "4e", 0.009, 0.5166, 0.2343], ["I", "4e", 0.2324, 0.7207, 0.731], ["I", "4e", 0.27, 0.7232, 0.4953], ["I", "4e", 0.4929, 0.037, 0.738], ["O", "4e", 0.0613, 0.7455, 0.7202], ["O", "4e", 0.0776, 0.5317, 0.8936], ["O", "4e", 0.1074, 0.1147, 0.2501], ["O", "4e", 0.1583, 0.6781, 0.6033], ["O", "4e", 0.1635, 0.548, 0.4208], ["O", "4e", 0.2371, 0.5387, 0.2347], ["O", "4e", 0.3286, 0.7066, 0.9201], ["O", "4e", 0.3867, 0.1142, 0.2433], ["O", "4e", 0.3975, 0.0349, 0.6078], ["O", "4e", 0.3979, 0.5791, 0.5774], ["O", "4e", 0.4109, 0.7452, 0.7521]], "relaxed_in": "r²SCAN", "starting_structure": "a measured one from the Crystallography Open Database"}, "ground_state": {"method": "r²SCAN", "program": "our DFT code", "energy_above_hull_meV_per_atom": 0, "magnetic_order": "none"}, "notes_on_the_results": {"notes": ["The limits are from vacancies of Cs, I and O; the vacancy of a whole IO₃ ion; interstitial Cs, I and O; the antisites O on Cs, O on I, Cs on O, I on O and I on Cs. Of the sites of I and O, only three each were calculated. Net charges are in brackets, with any spin. With its electrons paired, each is taken at its usual charges, or, if it has none, at growing charges of both signs, up to one that is too great for it, and beyond 4 only as far as its ions' full charges lead. Unpaired electrons are tried where one of those states has a level for them. A listed state needn't be the defect's stable one anywhere in the gap, and at a high charge may include carriers that the host traps beside it. No molecular ion was calculated as an interstitial. The supercell has 136 atoms, and its images lie 14.8 Å apart. There, at one mean-value k-point, away from Γ, VASP relaxed 153 defect structures with PBEsol, and then, with r²SCAN, each defect's best at each charge that it held. A relaxation stops, often at its first step in the second functional, once it is predicted to gain under 4 meV more in the first or 8 meV in the second, and that gain is counted. One that runs out of steps may have up to 50 meV left. The size correction (after Kumagai and Oba) uses a static permittivity of 9 to 34 by axis.", "Aligned by the mean electrostatic potential, HSE06's valence-band top lies 0.59 eV below r²SCAN's, and its conduction-band bottom 0.26 eV above r²SCAN's, whose gap is 3.48 eV with the supercell's settings. These values leave out spin–orbit coupling, which narrows the ground state's gap by 0.07 eV. The chemical potentials are bounded by the crystal's competing phases, calculated in our DFT code with r²SCAN at 0 K, and by O₂ at 1000 K and 1 bar, with free energies from CODATA and the NIST-JANAF tables. Any lower form of its own formula is ignored.", "p-type limit: 1.25 eV, counted from the valence-band top into the gap. With the Fermi level there, the O vacancy (2+) costs nothing. This is with chemical potentials, counted from the elements at 0 K, of −3.95 eV for Cs, 0.00 eV for I and −0.38 eV for O, in equilibrium with elemental I and solid CsIO₃ from the Materials Project. By these energies the crystal can't form from O₂ at 1000 K and 1 bar (−1.10 eV for O), so the growth that needs the least of that gas is taken, whether or not it is the best. For p-type doping it is usually the worst.", "In that growth, with the Fermi level at the valence-band top, the formation energies, in the order in which the donors would pin it, are −2.50 eV for the O vacancy (2+), −4.97 eV for I on Cs (4+), −2.74 eV for I on O (3+), −4.40 eV for I on O (5+), −2.53 eV for I on Cs (3+, spin 1/2), −4.78 eV for I on O (6+, spin 1/2), −3.07 eV for I on O (4+, spin 1/2), −2.16 eV for Cs on O (3+), −2.74 eV for interstitial I (4+, spin 1/2), −2.88 eV for interstitial I (5+), −3.86 eV for I on O (7+), −0.55 eV for the IO₃ vacancy (+), −1.04 eV for I on O (2+, spin 1/2), −0.46 eV for I on O (+), −0.32 eV for the O vacancy (+, spin 1/2), −1.21 eV for O on Cs (4+, spin 3/2), −0.86 eV for interstitial I (3+), 0.07 eV for Cs on O (2+, spin 1/2), 0.62 eV for O on Cs (2+, spin 1/2), 0.42 eV for interstitial Cs (+), 0.49 eV for O on Cs (+, spin 1), 1.53 eV for Cs on O (+) and 3.77 eV for O on I (+). Where a defect costs more at a greater charge, by these energies it never takes that charge with the Fermi level in the gap. For a lower form of interstitial I (5+), a lower form of interstitial I (3+), O on Cs (3+) and a lower form of I on O (7+) there is only a rough estimate from PBEsol, by which each would pin the Fermi level later. Around the O vacancy (2+), its nearest I (at first 1.80 Å away) moves about 0.5 Å outwards.", "n-type limit: 1.69 eV, counted from the conduction-band bottom into the gap. With the Fermi level there, interstitial O (2−) costs nothing. This is in the same growth.", "In that growth, with the Fermi level at the conduction-band bottom, the formation energies, in the order in which the acceptors would pin it, are −3.38 eV for interstitial O (2−), −1.66 eV for the Cs vacancy (−), −6.23 eV for the I vacancy (5−), −3.32 eV for O on Cs (3−), −4.40 eV for the I vacancy (4−, spin 1/2), −2.50 eV for O on I (3−), −1.32 eV for O on Cs (2−, spin 1/2), −1.28 eV for O on I (2−, spin 1/2), −0.04 eV for interstitial O (−, spin 1/2), 0.13 eV for I on O (−), 0.33 eV for O on Cs (−), 1.29 eV for Cs on O (−) and 1.36 eV for O on I (−). For O on I (5−), O on I (7−), O on I (4−), Cs on O (3−) and I on O (3−) there is only a rough estimate from PBEsol, by which each would pin the Fermi level later. Interstitial O (2−) has 1 I at 1.83 Å, and 3 O atoms have moved 0.7 to 1.0 Å away from it.", "HSE06 often falls short in a gap this wide. DD-RSH-CAM, a hybrid whose exact exchange follows the crystal's screening in r²SCAN, puts the band edges 5.9 eV apart, by our DFT code and without spin–orbit coupling. In oxides that is often 0.5 eV or more too wide. With its edges in place of HSE06's, the same defects would give a p-type limit of 2.28 eV and an n-type limit of 2.20 eV. In our tests on four oxides and nitrides, published n-type limits lay within about 0.2 eV of DD-RSH-CAM's, and three p-type ones between the two hybrids'.", "Interstitial I (2+), O on I (3+), O on I (2+) and I on Cs (5+) are left out, since each doesn't hold that charge here, and takes electrons from the valence band or from distant atoms. Cs on O (2−) and I on O (2−) are left out, since each doesn't hold that charge here, and gives electrons to the conduction band or to distant atoms. Whether a defect holds a charge was tested only in PBEsol or r²SCAN, so a state that is left out might be held with the Fermi level between r²SCAN's band edge and HSE06's. One of the runs for each of O on Cs (3+) and O on Cs (3−) gave no usable energy, so a cheaper form may have been missed. A hole or an electron in a wide orbital that is made of a band's own states is taken to move with that band's edge from r²SCAN to HSE06. The formation energies above include that change, which is 0.59 eV for O on Cs (2+, spin 1/2)."]}, "run_times": {"this_property": ["Our DFT code, r²SCAN single point (68 atoms, 12 k-points): 31 s on 16 vCPUs (Intel Xeon).", "Our DFT code, HSE06 single point with band energies (68 atoms, 4 k-points, bands at 2 k-points): 6.9 min on 32 vCPUs (Intel Xeon).", "Our DFT code, r²SCAN single point with band energies (68 atoms, 16 k-points, bands at 4 k-points): 35 s on 16 vCPUs (Intel Xeon).", "Our DFT code, r²SCAN DFPT Γ-point phonons, permittivity and Born charges with their ground state (68 atoms, 12 k-points, further k-points of its own for the field's response): 17 min on 16 vCPUs (Intel Xeon).", "pydefect, finite-size charge corrections, 191 runs: 2 to 4 s each on 4 vCPUs, summing to 8.6 min.", "Our DFT code, r²SCAN DFPT permittivity and Born charges with their ground state (68 atoms, 12 k-points, further k-points of its own for the field's response): 3.5 min on 16 vCPUs (Intel Xeon).", "Our DFT code, RPA@r²SCAN dielectric matrix at one q-point with its ground state (68 atoms, 2 k-points, 5,513 empty bands, 100 eV screening cutoff): 31 min on 16 vCPUs (Intel Xeon).", "Our DFT code, DD-RSH-CAM single point (68 atoms, 4 k-points): 13 min on 32 vCPUs (Intel Xeon).", "Our DFT code, DD-RSH-CAM's screened stand-in single point with band energies (68 atoms, 4 k-points, bands at 2 k-points): 12 min on 32 vCPUs (Intel Xeon).", "Its runs, timed or not, include those on the perfect crystal, and any on an element, but not those behind its hull of competing phases."]}}